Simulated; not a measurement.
{"formula": "C6H11N3", "space_group": "C2/c", "property": "point defect", "of": {"defect": "N vacancy", "site": ["N", "8f", 0.2185, 0.0318, 0.0621]}, "method": {"name": "HSE06 supercell at one k-point, with the atoms held where r²SCAN+rVV10 left them after a search in PBEsol, and corrected for its size", "program": "VASP 6.6.1, with our DFT code for the band gap and the permittivities, and pydefect 0.10.1 for the correction", "known_error": "Seven anion vacancies' levels were 0.5 eV from measured ones on average."}, "notes": ["Only the nearest neighbours are listed, so longer bonds may be left out.", "The remaining notes are on the crystal's structure and ground state.", "In a crystal of molecules, the gap in r²SCAN+rVV10 was typically 35 to 45% narrower than by G₀W₀ in our tests."], "caution": "Some of these results are doubtful; see the notes after them.", "structure": {"cell": {"a": 18.629, "b": 7.373, "c": 9.602, "beta": 101.21}, "sites": [["C", "8f", 0.049, 0.2235, 0.0972], ["C", "8f", 0.0766, 0.3555, -0.0039], ["C", "8f", 0.1001, 0.0807, 0.6864], ["C", "8f", 0.1586, 0.1373, 0.0509], ["C", "8f", 0.1558, 0.2173, 0.6544], ["C", "8f", 0.2286, 0.1232, 0.6586], ["H", "8f", 0.0089, 0.1883, 0.4318], ["H", "8f", 0.0447, 0.3409, 0.8872], ["H", "8f", 0.0459, 0.1421, 0.6764], ["H", "8f", 0.0605, 0.2759, 0.207], ["H", "8f", 0.072, 0.4965, 0.0274], ["H", "8f", 0.1162, 0.0299, 0.7958], ["H", "8f", 0.137, 0.2745, 0.5484], ["H", "8f", 0.1619, 0.3268, 0.7321], ["H", "8f", 0.2321, 0.2841, 0.3751], ["H", "8f", 0.2481, 0.4186, 0.2321], ["H", "8f", 0.2653, 0.0922, 0.0396], ["N", "8f", 0.0951, 0.067, 0.0851], ["N", "8f", 0.1529, 0.3031, 0.002], ["N", "8f", 0.2185, 0.0318, 0.0621]], "relaxed_in": "r²SCAN+rVV10", "starting_structure": "a measured one from the Crystallography Open Database"}, "values": {"host_band_gap_eV": 5.37, "stable_charges": [1, -1], "transition_levels": [{"charges": "+1/-1", "above_valence_band_eV": 3.3, "below_conduction_band_eV": 2.06}]}, "ground_state": {"method": "r²SCAN+rVV10", "program": "our DFT code", "energy_above_hull_meV_per_atom": 141, "magnetic_order": "none"}, "notes_on_the_results": {"notes": ["Charges from +3 to −1 were calculated, in a supercell of 160 atoms whose images lie 10.0 Å apart. There, at one mean-value k-point, away from Γ, VASP relaxed ten defect structures with PBEsol, and then, with r²SCAN+rVV10, the best at each charge that the defect held. A relaxation stops, often at its first step in the second functional, once it is predicted to gain under 4 meV more in the first or 8 meV in the second, and that gain is counted. One that runs out of steps may have up to 50 meV left. The size correction (after Kumagai and Oba) uses a static permittivity of 2.9 to 3.5 by axis. Of three sites it is on the one that is lowest at a charge of +1, by 0.77 and 1.40 eV in PBEsol. Its other charges were started only there, and on another site its levels may differ.", "VASP then ran HSE06 on three of the defect's structures and on the perfect cell, with the atoms held. Those are the states that were stable in r²SCAN or might become so, and the hybrid hasn't tested any other charge. The valence-band top is the perfect cell's highest level, moved by r²SCAN's step from its k-point to the true top, and the gap of 5.4 eV is HSE06's by our DFT code.", "As the Fermi level rises through the gap, the defect's charge goes from +1 to −1. (+1/−1) lies 3.30 eV above the valence-band top and 2.06 eV below the conduction-band bottom. It takes more than one electron at once (negative U), and there the charge 0 lies 0.13 eV higher.", "Counting from the valence-band top, the study from r²SCAN+rVV10's energies, in the same gap, has (+1/−1) at 3.06 eV.", "At a charge of +1, one H atom nearby moves 1.4 Å towards the site, and then has 1 C at 1.09 Å, while 3 other H atoms move 0.8 to 1.0 Å, and 4 atoms have between them formed 1 H–N bond of 1.01 Å and 1 C–C bond of 1.50 Å. At a charge of −1, one H atom nearby moves 1.2 Å, and then has 1 C at 1.09 Å, while one other H atom moves 0.6 Å away from the site.", "At a charge of −1, HSE06 leaves a force of 0.7 eV/Å, net of any in the perfect cell, on an atom, so that state might gain up to some tenths of an eV by relaxing.", "HSE06 often makes so wide a gap too narrow, by a few tenths of an eV or, in the widest, by over 2 eV, so levels may lie further from one edge or both than is given, and one just inside the true gap may be missed.", "The remaining notes are on the crystal's structure and ground state.", "Its volume ends 6% smaller than in the measured structure from which it began. The calculation leaves out thermal and zero-point expansion."]}, "run_times": {"this_property": ["Our DFT code, r²SCAN single point, 2 runs (80 atoms): 8 s (15 k-points) and 40 s (72 k-points) on 16 vCPUs (Intel Xeon).", "Our DFT code, r²SCAN single point with band energies, 3 runs (80 atoms): from 11 s (15 k-points, bands at 16 k-points) to 25 s (15 k-points, bands at 51 k-points) on 16 vCPUs, summing to 54 s.", "Our DFT code, HSE06 single point with band energies (80 atoms, 9 k-points, bands at 2 k-points): 4.7 min on 16 vCPUs (Intel Xeon).", "Our DFT code, r²SCAN DFPT Γ-point phonons, permittivity and Born charges with their ground state (80 atoms, 15 k-points, further k-points of its own for the field's response): 3.6 min on 16 vCPUs (Intel Xeon).", "pydefect, finite-size charge corrections, 11 runs: 2 to 3 s each on 4 vCPUs, summing to 26 s.", "Its runs, timed or not, include those on the perfect crystal, and the semilocal search for the defect's structures."]}}